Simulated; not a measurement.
{"formula": "Mg2ZnSeS2", "space_group": "Cmc2_1", "property": "phonon spectrum", "method": {"name": "harmonic phonons by finite displacements in r²SCAN", "program": "The DFT code for the forces and phonopy 4.13 for the interpolation, with our own scripts for the force constants and sums", "known_error": "In our tests of r²SCAN on insulators without moments, the highest optical frequency at Γ, without any longitudinal shift, was typically 1.3% from the measured one (91 crystals) and the entropy at 298 K 1.2% (62), with nine in ten within about 6 and 4%, but one soft polar mode was 30% too low."}, "notes": ["The force constants are from frozen waves at 6 distinct wavevectors, on a superlattice that is at least 13 Å across.", "The LO–TO splitting is from Born charges and ε∞ found by perturbation theory with r²SCAN.", "The optical frequencies at Γ are without the shift of the longitudinal modes.", "The sums over the modes are given whether or not the crystal survives to each temperature, and leave out anharmonicity and thermal expansion.", "An instability between the calculated wavevectors could be missed, as could a weak one to a uniform strain.", "The Debye temperature is that of a Debye spectrum with the same mean frequency, and can lie far from the usual one, which rests on the sound waves.", "The dispersion's lines are in the reciprocal axes of the conventional cell, and run from Γ up to the wave that doubles the primitive cell. A point with * is interpolated, which is least sure for the lowest branches, and can make a real mode imaginary. At ζ = 0 the longitudinal modes have their shift for that direction.", "Wavevectors q are in the reciprocal axes of the conventional cell.", "The remaining notes are on the crystal's structure and ground state.", "The gap in r²SCAN is typically 20 to 30% too narrow, by our tests."], "structure": {"cell": {"a": 11.991, "b": 6.971, "c": 6.532}, "sites": [["Mg", "8b", 0.1706, 0.1625, 0], ["Zn", "4a", 0, 0.3251, 0.4845], ["Se", "4a", 0, 0.3421, 0.8607], ["S", "8b", 0.163, 0.1692, 0.3759]], "relaxed_in": "r²SCAN", "starting_structure": "a calculated one from the Alexandria database"}, "values": {"has_imaginary_modes": false, "highest_frequency_cm-1": 402, "optical_frequencies_at_gamma_cm-1": [70, 70, 100, 110, 112, 122, 123, 142, 152, 153, 176, 192, 201, 205, 205, 214, 247, 257, 262, 271, 280, 291, 297, 305, 312, 329, 333, 333, 334, 335, 336, 340, 345], "highest_longitudinal_frequency_at_gamma_cm-1": 402, "frequencies_at_zone_boundary_cm-1": {"q = (0, 0, 1/2)": [53, 53, 55, 55, 72, 72, 89, 89, 129, 129, 140, 140, 152, 152, 201, 201, 211, 211, 230, 230, 272, 272, 272, 272, 306, 306, 306, 306, 330, 330, 334, 334, 342, 342, 373, 373], "q = (1, 0, 0)": [58, 62, 67, 84, 87, 90, 95, 95, 112, 121, 131, 147, 150, 151, 192, 200, 204, 212, 228, 237, 247, 266, 284, 290, 300, 301, 304, 311, 323, 330, 336, 337, 337, 340, 350, 395], "q = (1/2, 1/2, 0)": [61, 65, 68, 75, 76, 90, 97, 105, 116, 126, 138, 142, 152, 154, 181, 199, 203, 205, 235, 239, 252, 260, 276, 286, 294, 302, 309, 313, 327, 333, 334, 337, 339, 343, 363, 379], "q = (1/2, 1/2, 1/2)": [71, 71, 83, 83, 84, 84, 95, 95, 109, 109, 115, 115, 176, 176, 187, 187, 206, 206, 214, 214, 269, 269, 279, 279, 303, 303, 324, 324, 335, 335, 337, 337, 354, 354, 359, 359], "q = (1, 0, 1/2)": [72, 72, 83, 83, 84, 84, 93, 93, 110, 110, 116, 116, 173, 173, 179, 179, 205, 205, 231, 231, 269, 269, 282, 282, 296, 296, 323, 323, 336, 336, 337, 337, 352, 352, 363, 363]}, "dispersion_cm-1": {"(ζ, 0, 0)": {"ζ = 0": [0, 0, 0, 70, 70, 100, 110, 112, 123, 123, 142, 152, 154, 176, 192, 201, 205, 205, 214, 247, 257, 262, 280, 282, 291, 297, 306, 312, 333, 333, 334, 335, 336, 341, 345, 395], "ζ = 1/2*": [33, 40, 71, 82, 90, 93, 100, 101, 109, 109, 139, 146, 151, 166, 192, 201, 203, 210, 221, 244, 253, 263, 279, 290, 298, 303, 305, 307, 327, 331, 335, 336, 338, 341, 345, 395], "ζ = 1": [58, 62, 67, 84, 87, 90, 95, 95, 112, 121, 131, 147, 150, 151, 192, 200, 204, 212, 228, 237, 247, 266, 284, 290, 300, 301, 304, 311, 323, 330, 336, 337, 337, 340, 350, 395]}, "(0, ζ, 0)": {"ζ = 0": [0, 0, 0, 70, 70, 100, 110, 112, 122, 123, 142, 152, 153, 176, 192, 205, 205, 209, 214, 247, 259, 262, 271, 280, 291, 297, 305, 319, 329, 333, 333, 334, 335, 338, 341, 402], "ζ = 1/2*": [54, 58, 70, 77, 81, 86, 89, 106, 109, 130, 135, 151, 157, 163, 171, 201, 202, 208, 236, 237, 253, 262, 272, 288, 292, 304, 306, 315, 321, 331, 335, 337, 341, 348, 358, 380], "ζ = 1": [58, 62, 67, 84, 87, 90, 95, 95, 112, 121, 131, 147, 150, 151, 192, 200, 204, 212, 228, 237, 247, 266, 284, 290, 300, 301, 304, 311, 323, 330, 336, 337, 337, 340, 350, 395]}, "(0, 0, ζ)": {"ζ = 0": [0, 0, 0, 70, 70, 100, 110, 112, 122, 123, 142, 152, 153, 178, 192, 201, 205, 214, 215, 247, 257, 262, 271, 281, 297, 297, 305, 312, 329, 333, 334, 335, 336, 340, 345, 395], "ζ = 1/4*": [30, 31, 65, 66, 67, 86, 103, 108, 109, 125, 129, 137, 149, 189, 192, 202, 214, 219, 221, 226, 266, 266, 272, 279, 299, 301, 307, 312, 328, 332, 335, 335, 341, 343, 350, 390], "ζ = 1/2": [53, 53, 55, 55, 72, 72, 89, 89, 129, 129, 140, 140, 152, 152, 201, 201, 211, 211, 230, 230, 272, 272, 272, 272, 306, 306, 306, 306, 330, 330, 334, 334, 342, 342, 373, 373]}}, "density_of_states": {"bin_width_cm-1": 20, "percent_of_modes": [0, 1, 2, 8, 9, 7, 5, 4, 3, 5, 8, 4, 1, 8, 5, 7, 14, 7, 2, 1]}, "mean_frequency_cm-1": 216, "mean_frequency_by_element_cm-1": {"Mg": 256, "Zn": 144, "Se": 149, "S": 244}, "debye_temperature_of_the_mean_frequency_K": 414, "widest_gap_cm-1": 0, "zero_point_energy_meV_per_atom": 40.1, "vibrational_free_energy_meV_per_atom": {"50 K": 40, "100 K": 37, "200 K": 21, "298 K": -4, "600 K": -123, "1000 K": -340}, "vibrational_entropy_J_per_K_mol_atoms": {"50 K": 2.9, "100 K": 9.0, "200 K": 20.4, "298 K": 29.0, "600 K": 45.4, "1000 K": 58.0}, "isochoric_heat_capacity_J_per_K_mol_atoms": {"50 K": 5.6, "100 K": 12.6, "200 K": 20.0, "298 K": 22.4, "600 K": 24.3, "1000 K": 24.7}, "isochoric_specific_heat_at_298_K_J_per_g_K": 0.524, "mean_on_site_force_constant_N_per_m": {"Mg": 108, "Zn": 102, "Se": 128, "S": 130}, "rms_displacement_along_one_axis_at_298_K_Å": {"Mg": 0.113, "Zn": 0.113, "Se": 0.102, "S": 0.103}, "rms_displacement_along_one_axis_at_0_K_Å": {"Mg": 0.06, "Zn": 0.049, "Se": 0.044, "S": 0.053}, "rms_displacement_by_axis_at_298_K_Å": {"Mg": {"a": 0.112, "b": 0.11, "c": 0.116}, "Zn": {"a": 0.11, "b": 0.113, "c": 0.116}, "Se": {"a": 0.106, "b": 0.1, "c": 0.101}, "S": {"a": 0.1, "b": 0.102, "c": 0.107}}}, "ground_state": {"method": "r²SCAN", "program": "dft", "energy_above_hull_meV_per_atom": 36, "magnetic_order": "none"}, "notes_on_the_results": {"notes": ["The zone's boundary is listed only where a wave doubles the cell. The softest mode there has 35% of its kinetic energy on Se, 26% on Zn, 21% on S and 18% on Mg, and moves the atoms mostly along a.", "The spectrum has no gap wider than 6 cm⁻¹."]}, "run_times": {"this_property": ["r²SCAN single point, 23 runs (12 atoms, 4×4×4 k-mesh): 19 to 57 s each on 4 vCPUs (AMD EPYC), summing to 13 min.", "r²SCAN single point, 67 runs (24 atoms, 32 k-points): 11 to 36 s each on 16 vCPUs, summing to 20 min.", "r²SCAN DFPT permittivity and Born charges with their ground state (12 atoms, 36 k-points, further k-points of its own for the field's response): 16 s on 16 vCPUs (AMD EPYC).", "phonopy, phonon spectrum and thermal properties from given force constants (12 atoms): 2 s on 4 vCPUs (AMD EPYC).", "phonopy, phonon density of states from given force constants (12 atoms): 2 s on 4 vCPUs (AMD EPYC).", "phonopy, phonon dispersion from given force constants (12 atoms): 2 s on 4 vCPUs (AMD EPYC).", "Together these used 6.2 vCPU-hours."]}}